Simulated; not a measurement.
{"formula": "AlSb", "space_group": "F-43m", "property": "the optical frequencies, with the atoms that move in each", "method": {"name": "lattice dynamics at Γ, starting from the crystal as relaxed in MS2", "program": "VASP 6.6.1", "run_in": "MS2", "as_run": ["VASP calculated the vibrations at Γ from displacements in MS2, for the relaxed crystal."], "in_general": "The harmonic frequencies at the zone centre of the primitive cell are calculated in the ground state's own method and magnetic order, for a metal or an insulator. They leave out the longitudinal shift, anharmonicity and the rest of the zone, so they can't show that a crystal is stable. Against 15 or more crystals' measurements, r²SCAN's and HSE06's highest frequency was typically 2 or 3% off, more if soft. Our DFT code gives the force constants, or VASP the forces on displaced atoms, from which our own scripts take them. The scripts impose the crystal's symmetry and the acoustic sum rule, and find the modes."}, "notes": ["VASP calculated the vibrations at Γ from displacements in MS2, for the relaxed crystal."], "structure": {"cell": {"a": 6.184}, "sites": [["Al", "4a", 0, 0, 0], ["Sb", "4c", 0.25, 0.25, 0.25]], "relaxed_in": "MS2", "starting_structure": "a measured one from the Crystallography Open Database"}, "values": {"lowest_optical_vibration_at_Γ_in_cm⁻¹": 323, "highest_vibration_at_Γ_without_the_longitudinal_shift_in_cm⁻¹": 323}, "notes_on_the_results": {"notes": ["Optical vibrations at Γ in cm⁻¹: 323 (×3). Its kinetic energy is 82% Al and 18% Sb. In a polar crystal these are the transverse frequencies.", "Each element's frequency in cm⁻¹, if one of its atoms moved in every primitive cell, all in step, with the other atoms held, as a root mean square over sites and directions: Al 293 and Sb 138. The root mean square of all the frequencies at Γ, with the three acoustic ones as zero, is 229 cm⁻¹."]}, "run_times": {"this_calculation": ["VASP, MS2 forces in one displaced cell for Γ phonons, 4 runs (2 atoms, 6×6×6 k-mesh): 26 to 46 s each on 16 vCPUs, summing to 2.2 min."]}}